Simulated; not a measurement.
{"formula": "Hf2TeSe3", "space_group": "P-3m1", "property": "band gap", "method": {"name": "HSE06, without phonons or spin–orbit coupling, but for the values that name the coupling", "program": "dft", "known_error": "In our tests on 27 semiconductors to which it gave under 1 eV, HSE06 missed the measured gap by 0.2 eV on average."}, "notes": ["The change that spin–orbit coupling makes to the gap is from HSE06 made self-consistent with it.", "The gap with the coupling is the one to compare with measurement.", "In our tests on 16 gaps under 4 eV, HSE06 with the coupling was 0.2 eV narrower than measured on average, and it can be 1 eV narrower in an ionic crystal."], "structure": {"cell": {"a": 7.606, "c": 6.437}, "sites": [["Hf", "1a", 0, 0, 0], ["Hf", "3e", 0.5, 0, 0], ["Te", "2d", "1/3", "2/3", 0.2861], ["Se", "6i", 0.1668, 0.8332, 0.7625]], "relaxed_in": "r²SCAN+rVV10", "starting_structure": "a calculated one from the Alexandria database"}, "values": {"band_gap_eV": 0.53, "gap_type": "indirect", "valence_top_at": "Γ", "conduction_bottom_at": "A", "least_direct_gap_eV": 0.65, "least_direct_gap_at": "A", "band_gap_with_spin_orbit_eV": 0.27, "least_direct_gap_with_spin_orbit_eV": 0.39}, "ground_state": {"method": "r²SCAN+rVV10", "program": "dft", "energy_above_hull_meV_per_atom": 11, "band_gap_eV": 0.22, "band_gap_with_spin_orbit_eV": 0.0, "magnetic_order": "none"}, "run_times": {"this_property": ["HSE06 single point with band energies, 5 runs (12 atoms): from 17 s (3×3×3 k-mesh, bands at 1 k-point) to 43 s (3×3×3 k-mesh, bands at 4 k-points) on 16 vCPUs, summing to 2.5 min.", "HSE06 single point (12 atoms, 36 k-points): 60 s on 16 vCPUs (Intel Xeon).", "HSE06+SOC single point (12 atoms, 36 k-points): 2.8 min on 32 vCPUs (Intel Xeon).", "HSE06+SOC single point with band energies (12 atoms, 36 k-points, bands at 4 k-points): 5.5 min on 32 vCPUs (Intel Xeon).", "Together these used 5.4 vCPU-hours."]}}